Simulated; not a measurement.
{"series": "dissociative adsorption, as the cover of the other sites changes (reaction: H₂O(g) → OH* + H*; crystal: Si; face: (001)-2×1; at the two atoms of one dimer (bare Si and bare Si))", "what_changes": "the cover of the other sites", "about": "These values are gathered from the members' own records, and the series may have further members that aren't given here. A pair of members is compared in the methods that have both. The methods disagree on it if two put it in opposite orders, each by more than any stated margin, and it's otherwise too close to tell if one is within that margin. Signs are counted likewise. A percentage is null where the mean size is within the margin. Agreement between methods doesn't show that they're right.", "quantities": [{"quantity": "the barrier from the lowest earlier minimum on the surface to the saddle, in eV", "methods_and_checks": [{"for": ["H"], "about": "Plane-wave PAW DFT on slabs in the DFT code, with no zero-point terms. A learned potential proposed the structures, r²SCAN+rVV10 converged them, and any other method is a single point on those. This sort of step missed our check against measurements. Against 3 measured activation energies of hydrides' and HCl's sticking on Si(001) and Ge(001), with zero-point terms added and the lowest of our mechanisms for each, r²SCAN+rVV10 was off by 0.33 eV on average (98% of their mean size), and too low in each. On the same structures the error was 0.26 eV (77%) in HSE06-D3(BJ), 0.21 eV (62%) in rev-vdW-DF2, 0.19 eV (57%) in RPBE. An apparent activation energy of sticking is only a rough measure of the saddle's energy from the gas. RPBE has no dispersion term, so can put a state that dispersion binds, as it does a large adsorbed molecule, far too high. The methods' agreement is therefore also counted without it. A value “on a cluster” is a hybrid's on the slab, corrected to the named method on a cluster that is cut from it, and so isn't independent of that hybrid's."}, {"for": ["none"], "about": "Plane-wave PAW DFT on slabs in the DFT code, with no zero-point terms. A learned potential proposed the structures, r²SCAN+rVV10 converged them, and any other method is a single point on those. This sort of step missed our check against measurements. Against 3 measured activation energies of hydrides' and HCl's sticking on Si(001) and Ge(001), with zero-point terms added and the lowest of our mechanisms for each, r²SCAN+rVV10 was off by 0.33 eV on average (98% of their mean size), and too low in each. On the same structures the error was 0.26 eV (77%) in HSE06-D3(BJ), 0.21 eV (62%) in rev-vdW-DF2, 0.19 eV (57%) in RPBE. An apparent activation energy of sticking is only a rough measure of the saddle's energy from the gas. RPBE has no dispersion term, so can put a state that dispersion binds, as it does a large adsorbed molecule, far too high. The methods' agreement is therefore also counted without it."}], "members": [{"member": "H", "r²SCAN+rVV10": 0.21, "CCSD(T) on a cluster": 0.36, "HSE06-D3(BJ)": 0.29, "rev-vdW-DF2": 0.22, "RPBE": 0.26, "ωB97M-V on a cluster": 0.38}, {"member": "none", "r²SCAN+rVV10": 0.36, "HSE06-D3(BJ)": 0.46, "rev-vdW-DF2": 0.35, "RPBE": 0.39}], "agreement": {"margin": 0.03, "all methods but CCSD(T) on a cluster and RPBE and ωB97M-V on a cluster": {"on_each_member's_sign": {"agree": 2, "disagree": 0}, "on_each_pair's_order": {"agree": 1, "disagree": 0}}, "all methods": {"on_each_member's_sign": {"agree": 2, "disagree": 0}, "on_each_pair's_order": {"agree": 1, "disagree": 0}}, "HSE06-D3(BJ) against r²SCAN+rVV10": {"on_each_member's_sign": {"agree": 2, "disagree": 0}, "on_each_pair's_order": {"agree": 1, "disagree": 0}, "mean_difference": 0.09, "mean_absolute_difference_as_percent_of_the_mean_size": 31.6, "mean_absolute_difference_in_changes_between_members_as_percent_of_their_mean_size": 13.3}, "rev-vdW-DF2 against r²SCAN+rVV10": {"on_each_member's_sign": {"agree": 2, "disagree": 0}, "on_each_pair's_order": {"agree": 1, "disagree": 0}, "mean_difference": 0.0, "mean_absolute_difference_as_percent_of_the_mean_size": 3.5, "mean_absolute_difference_in_changes_between_members_as_percent_of_their_mean_size": 13.3}, "RPBE against r²SCAN+rVV10": {"on_each_member's_sign": {"agree": 2, "disagree": 0}, "on_each_pair's_order": {"agree": 1, "disagree": 0}, "mean_difference": 0.04, "mean_absolute_difference_as_percent_of_the_mean_size": 14.0, "mean_absolute_difference_in_changes_between_members_as_percent_of_their_mean_size": 13.3}}}, {"quantity": "the largest rise on the whole way from the reactants to the products, any desorption included, in eV", "methods_and_checks": [{"for": ["H"], "about": "Plane-wave PAW DFT on slabs in the DFT code, with no zero-point terms. A learned potential proposed the structures, r²SCAN+rVV10 converged them, and any other method is a single point on those. This sort of step missed our check against measurements. Against 3 measured activation energies of hydrides' and HCl's sticking on Si(001) and Ge(001), with zero-point terms added and the lowest of our mechanisms for each, r²SCAN+rVV10 was off by 0.33 eV on average (98% of their mean size), and too low in each. On the same structures the error was 0.26 eV (77%) in HSE06-D3(BJ), 0.21 eV (62%) in rev-vdW-DF2, 0.19 eV (57%) in RPBE. An apparent activation energy of sticking is only a rough measure of the saddle's energy from the gas. RPBE has no dispersion term, so can put a state that dispersion binds, as it does a large adsorbed molecule, far too high. The methods' agreement is therefore also counted without it. A value “on a cluster” is a hybrid's on the slab, corrected to the named method on a cluster that is cut from it, and so isn't independent of that hybrid's."}, {"for": ["none"], "about": "Plane-wave PAW DFT on slabs in the DFT code, with no zero-point terms. A learned potential proposed the structures, r²SCAN+rVV10 converged them, and any other method is a single point on those. This sort of step missed our check against measurements. Against 3 measured activation energies of hydrides' and HCl's sticking on Si(001) and Ge(001), with zero-point terms added and the lowest of our mechanisms for each, r²SCAN+rVV10 was off by 0.33 eV on average (98% of their mean size), and too low in each. On the same structures the error was 0.26 eV (77%) in HSE06-D3(BJ), 0.21 eV (62%) in rev-vdW-DF2, 0.19 eV (57%) in RPBE. An apparent activation energy of sticking is only a rough measure of the saddle's energy from the gas. RPBE has no dispersion term, so can put a state that dispersion binds, as it does a large adsorbed molecule, far too high. The methods' agreement is therefore also counted without it."}], "members": [{"member": "H", "r²SCAN+rVV10": 0.21, "CCSD(T) on a cluster": 0.36, "HSE06-D3(BJ)": 0.29, "rev-vdW-DF2": 0.22, "RPBE": 0.26, "ωB97M-V on a cluster": 0.38}, {"member": "none", "r²SCAN+rVV10": 0.36, "HSE06-D3(BJ)": 0.46, "rev-vdW-DF2": 0.35, "RPBE": 0.39}], "agreement": {"margin": 0.03, "all methods but CCSD(T) on a cluster and RPBE and ωB97M-V on a cluster": {"on_each_member's_sign": {"agree": 2, "disagree": 0}, "on_each_pair's_order": {"agree": 1, "disagree": 0}}, "all methods": {"on_each_member's_sign": {"agree": 2, "disagree": 0}, "on_each_pair's_order": {"agree": 1, "disagree": 0}}, "HSE06-D3(BJ) against r²SCAN+rVV10": {"on_each_member's_sign": {"agree": 2, "disagree": 0}, "on_each_pair's_order": {"agree": 1, "disagree": 0}, "mean_difference": 0.09, "mean_absolute_difference_as_percent_of_the_mean_size": 31.6, "mean_absolute_difference_in_changes_between_members_as_percent_of_their_mean_size": 13.3}, "rev-vdW-DF2 against r²SCAN+rVV10": {"on_each_member's_sign": {"agree": 2, "disagree": 0}, "on_each_pair's_order": {"agree": 1, "disagree": 0}, "mean_difference": 0.0, "mean_absolute_difference_as_percent_of_the_mean_size": 3.5, "mean_absolute_difference_in_changes_between_members_as_percent_of_their_mean_size": 13.3}, "RPBE against r²SCAN+rVV10": {"on_each_member's_sign": {"agree": 2, "disagree": 0}, "on_each_pair's_order": {"agree": 1, "disagree": 0}, "mean_difference": 0.04, "mean_absolute_difference_as_percent_of_the_mean_size": 14.0, "mean_absolute_difference_in_changes_between_members_as_percent_of_their_mean_size": 13.3}}}, {"quantity": "the saddle's energy from the gas, in eV", "methods_and_checks": [{"for": ["H"], "about": "Plane-wave PAW DFT on slabs in the DFT code, with no zero-point terms. A learned potential proposed the structures, r²SCAN+rVV10 converged them, and any other method is a single point on those. This sort of step missed our check against measurements. Against 3 measured activation energies of hydrides' and HCl's sticking on Si(001) and Ge(001), with zero-point terms added and the lowest of our mechanisms for each, r²SCAN+rVV10 was off by 0.33 eV on average (98% of their mean size), and too low in each. On the same structures the error was 0.26 eV (77%) in HSE06-D3(BJ), 0.21 eV (62%) in rev-vdW-DF2, 0.19 eV (57%) in RPBE. An apparent activation energy of sticking is only a rough measure of the saddle's energy from the gas. RPBE has no dispersion term, so can put a state that dispersion binds, as it does a large adsorbed molecule, far too high. The methods' agreement is therefore also counted without it. A value “on a cluster” is a hybrid's on the slab, corrected to the named method on a cluster that is cut from it, and so isn't independent of that hybrid's."}, {"for": ["none"], "about": "Plane-wave PAW DFT on slabs in the DFT code, with no zero-point terms. A learned potential proposed the structures, r²SCAN+rVV10 converged them, and any other method is a single point on those. This sort of step missed our check against measurements. Against 3 measured activation energies of hydrides' and HCl's sticking on Si(001) and Ge(001), with zero-point terms added and the lowest of our mechanisms for each, r²SCAN+rVV10 was off by 0.33 eV on average (98% of their mean size), and too low in each. On the same structures the error was 0.26 eV (77%) in HSE06-D3(BJ), 0.21 eV (62%) in rev-vdW-DF2, 0.19 eV (57%) in RPBE. An apparent activation energy of sticking is only a rough measure of the saddle's energy from the gas. RPBE has no dispersion term, so can put a state that dispersion binds, as it does a large adsorbed molecule, far too high. The methods' agreement is therefore also counted without it."}], "members": [{"member": "H", "r²SCAN+rVV10": -0.57, "CCSD(T) on a cluster": -0.31, "HSE06-D3(BJ)": -0.46, "rev-vdW-DF2": -0.45, "RPBE": -0.09, "ωB97M-V on a cluster": -0.44}, {"member": "none", "r²SCAN+rVV10": -0.58, "HSE06-D3(BJ)": -0.43, "rev-vdW-DF2": -0.44, "RPBE": -0.06}], "agreement": {"margin": 0.03, "all methods but CCSD(T) on a cluster and RPBE and ωB97M-V on a cluster": {"on_each_member's_sign": {"agree": 2, "disagree": 0}, "on_each_pair's_order": {"agree": 0, "disagree": 0, "too_close_to_tell": 1}}, "all methods": {"on_each_member's_sign": {"agree": 2, "disagree": 0}, "on_each_pair's_order": {"agree": 0, "disagree": 0, "too_close_to_tell": 1}}, "HSE06-D3(BJ) against r²SCAN+rVV10": {"on_each_member's_sign": {"agree": 2, "disagree": 0}, "on_each_pair's_order": {"agree": 0, "disagree": 0, "too_close_to_tell": 1}, "mean_difference": 0.13, "mean_absolute_difference_as_percent_of_the_mean_size": 22.6, "mean_absolute_difference_in_changes_between_members_as_percent_of_their_mean_size": null}, "rev-vdW-DF2 against r²SCAN+rVV10": {"on_each_member's_sign": {"agree": 2, "disagree": 0}, "on_each_pair's_order": {"agree": 0, "disagree": 0, "too_close_to_tell": 1}, "mean_difference": 0.13, "mean_absolute_difference_as_percent_of_the_mean_size": 22.6, "mean_absolute_difference_in_changes_between_members_as_percent_of_their_mean_size": null}, "RPBE against r²SCAN+rVV10": {"on_each_member's_sign": {"agree": 2, "disagree": 0}, "on_each_pair's_order": {"agree": 0, "disagree": 0, "too_close_to_tell": 1}, "mean_difference": 0.5, "mean_absolute_difference_as_percent_of_the_mean_size": 87.0, "mean_absolute_difference_in_changes_between_members_as_percent_of_their_mean_size": null}}}, {"quantity": "the adsorption energy, in eV", "methods_and_checks": [{"for": ["H"], "about": "Plane-wave PAW DFT on slabs in the DFT code, with no zero-point terms. A learned potential proposed the structures, r²SCAN+rVV10 converged them, and any other method is a single point on those. This sort of step missed our check against measurements. Against 3 measured activation energies of hydrides' and HCl's sticking on Si(001) and Ge(001), with zero-point terms added and the lowest of our mechanisms for each, r²SCAN+rVV10 was off by 0.33 eV on average (98% of their mean size), and too low in each. On the same structures the error was 0.26 eV (77%) in HSE06-D3(BJ), 0.21 eV (62%) in rev-vdW-DF2, 0.19 eV (57%) in RPBE. An apparent activation energy of sticking is only a rough measure of the saddle's energy from the gas. RPBE has no dispersion term, so can put a state that dispersion binds, as it does a large adsorbed molecule, far too high. The methods' agreement is therefore also counted without it. A value “on a cluster” is a hybrid's on the slab, corrected to the named method on a cluster that is cut from it, and so isn't independent of that hybrid's."}, {"for": ["none"], "about": "Plane-wave PAW DFT on slabs in the DFT code, with no zero-point terms. A learned potential proposed the structures, r²SCAN+rVV10 converged them, and any other method is a single point on those. This sort of step missed our check against measurements. Against 3 measured activation energies of hydrides' and HCl's sticking on Si(001) and Ge(001), with zero-point terms added and the lowest of our mechanisms for each, r²SCAN+rVV10 was off by 0.33 eV on average (98% of their mean size), and too low in each. On the same structures the error was 0.26 eV (77%) in HSE06-D3(BJ), 0.21 eV (62%) in rev-vdW-DF2, 0.19 eV (57%) in RPBE. An apparent activation energy of sticking is only a rough measure of the saddle's energy from the gas. RPBE has no dispersion term, so can put a state that dispersion binds, as it does a large adsorbed molecule, far too high. The methods' agreement is therefore also counted without it."}], "members": [{"member": "H", "r²SCAN+rVV10": -0.78, "CCSD(T) on a cluster": -0.67, "HSE06-D3(BJ)": -0.75, "rev-vdW-DF2": -0.67, "RPBE": -0.35, "ωB97M-V on a cluster": -0.82}, {"member": "none", "r²SCAN+rVV10": -0.94, "HSE06-D3(BJ)": -0.89, "rev-vdW-DF2": -0.79, "RPBE": -0.45}], "agreement": {"margin": 0.03, "all methods but CCSD(T) on a cluster and RPBE and ωB97M-V on a cluster": {"on_each_member's_sign": {"agree": 2, "disagree": 0}, "on_each_pair's_order": {"agree": 1, "disagree": 0}}, "all methods": {"on_each_member's_sign": {"agree": 2, "disagree": 0}, "on_each_pair's_order": {"agree": 1, "disagree": 0}}, "HSE06-D3(BJ) against r²SCAN+rVV10": {"on_each_member's_sign": {"agree": 2, "disagree": 0}, "on_each_pair's_order": {"agree": 1, "disagree": 0}, "mean_difference": 0.04, "mean_absolute_difference_as_percent_of_the_mean_size": 4.7, "mean_absolute_difference_in_changes_between_members_as_percent_of_their_mean_size": 12.5}, "rev-vdW-DF2 against r²SCAN+rVV10": {"on_each_member's_sign": {"agree": 2, "disagree": 0}, "on_each_pair's_order": {"agree": 1, "disagree": 0}, "mean_difference": 0.13, "mean_absolute_difference_as_percent_of_the_mean_size": 15.1, "mean_absolute_difference_in_changes_between_members_as_percent_of_their_mean_size": 25.0}, "RPBE against r²SCAN+rVV10": {"on_each_member's_sign": {"agree": 2, "disagree": 0}, "on_each_pair's_order": {"agree": 1, "disagree": 0}, "mean_difference": 0.46, "mean_absolute_difference_as_percent_of_the_mean_size": 53.5, "mean_absolute_difference_in_changes_between_members_as_percent_of_their_mean_size": 37.5}}}, {"quantity": "the reaction energy, in eV", "methods_and_checks": [{"for": ["H"], "about": "Plane-wave PAW DFT on slabs in the DFT code, with no zero-point terms. A learned potential proposed the structures, r²SCAN+rVV10 converged them, and any other method is a single point on those. This sort of step missed our check against measurements. Against 3 measured activation energies of hydrides' and HCl's sticking on Si(001) and Ge(001), with zero-point terms added and the lowest of our mechanisms for each, r²SCAN+rVV10 was off by 0.33 eV on average (98% of their mean size), and too low in each. On the same structures the error was 0.26 eV (77%) in HSE06-D3(BJ), 0.21 eV (62%) in rev-vdW-DF2, 0.19 eV (57%) in RPBE. An apparent activation energy of sticking is only a rough measure of the saddle's energy from the gas. RPBE has no dispersion term, so can put a state that dispersion binds, as it does a large adsorbed molecule, far too high. The methods' agreement is therefore also counted without it. A value “on a cluster” is a hybrid's on the slab, corrected to the named method on a cluster that is cut from it, and so isn't independent of that hybrid's."}, {"for": ["none"], "about": "Plane-wave PAW DFT on slabs in the DFT code, with no zero-point terms. A learned potential proposed the structures, r²SCAN+rVV10 converged them, and any other method is a single point on those. This sort of step missed our check against measurements. Against 3 measured activation energies of hydrides' and HCl's sticking on Si(001) and Ge(001), with zero-point terms added and the lowest of our mechanisms for each, r²SCAN+rVV10 was off by 0.33 eV on average (98% of their mean size), and too low in each. On the same structures the error was 0.26 eV (77%) in HSE06-D3(BJ), 0.21 eV (62%) in rev-vdW-DF2, 0.19 eV (57%) in RPBE. An apparent activation energy of sticking is only a rough measure of the saddle's energy from the gas. RPBE has no dispersion term, so can put a state that dispersion binds, as it does a large adsorbed molecule, far too high. The methods' agreement is therefore also counted without it."}], "members": [{"member": "H", "r²SCAN+rVV10": -2.81, "CCSD(T) on a cluster": -2.71, "HSE06-D3(BJ)": -2.65, "rev-vdW-DF2": -2.54, "RPBE": -2.22, "ωB97M-V on a cluster": -2.83}, {"member": "none", "r²SCAN+rVV10": -2.71, "HSE06-D3(BJ)": -2.52, "rev-vdW-DF2": -2.41, "RPBE": -2.07}], "agreement": {"margin": 0.03, "all methods but CCSD(T) on a cluster and RPBE and ωB97M-V on a cluster": {"on_each_member's_sign": {"agree": 2, "disagree": 0}, "on_each_pair's_order": {"agree": 1, "disagree": 0}}, "all methods": {"on_each_member's_sign": {"agree": 2, "disagree": 0}, "on_each_pair's_order": {"agree": 1, "disagree": 0}}, "HSE06-D3(BJ) against r²SCAN+rVV10": {"on_each_member's_sign": {"agree": 2, "disagree": 0}, "on_each_pair's_order": {"agree": 1, "disagree": 0}, "mean_difference": 0.175, "mean_absolute_difference_as_percent_of_the_mean_size": 6.3, "mean_absolute_difference_in_changes_between_members_as_percent_of_their_mean_size": 30.0}, "rev-vdW-DF2 against r²SCAN+rVV10": {"on_each_member's_sign": {"agree": 2, "disagree": 0}, "on_each_pair's_order": {"agree": 1, "disagree": 0}, "mean_difference": 0.285, "mean_absolute_difference_as_percent_of_the_mean_size": 10.3, "mean_absolute_difference_in_changes_between_members_as_percent_of_their_mean_size": 30.0}, "RPBE against r²SCAN+rVV10": {"on_each_member's_sign": {"agree": 2, "disagree": 0}, "on_each_pair's_order": {"agree": 1, "disagree": 0}, "mean_difference": 0.615, "mean_absolute_difference_as_percent_of_the_mean_size": 22.3, "mean_absolute_difference_in_changes_between_members_as_percent_of_their_mean_size": 50.0}}}]}